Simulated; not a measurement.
{"formula": "Cs2TlV3F12", "space_group": "P-1", "property": "effective masses", "method": {"name": "r²SCAN+U without spin–orbit coupling or phonons, as the bare bands' conductivity masses, averaged over each edge's carriers at 300 K", "program": "The DFT code and BoltzTraP2 26.3.1"}, "notes": ["A carrier's mass is the harmonic mean over directions.", "The distance to the next band is the least at one k-point, among the states within 0.1 eV of the edge.", "A density-of-states mass is that of one band with both spins which would hold as many carriers.", "The moments are held in their order, which a real crystal may have lost at 300 K. Another order, even of nearly the same energy, can halve or double a heavy mass.", "Values are capped at 50 mₑ. A heavier mass is only rough, and the interpolation's noise can make it far too light.", "These masses can depend strongly on the U, and with the same U two codes differed by a quarter in one of our tests. Real carriers in such a crystal may hop as small polarons, which are left out.", "Coordinates of k are in the reciprocal axes of the conventional cell.", "The remaining notes are on the crystal's structure and ground state.", "The crystal's structure is within 0.1 Å of space group C2/m.", "In our tests on five chlorides and bromides, the gap in r²SCAN with a U was up to 1.5 eV too narrow. We have tested no fluoride, whose gap may be several eV too narrow.", "r²SCAN+U can choose the wrong magnetic order, or give one to a crystal that really has none.", "With a U, an order of the d orbitals can distort a crystal far more than it really does."], "caution": "Some of these results are doubtful; see the notes after them.", "structure": {"cell": {"a": 7.486, "b": 7.487, "c": 7.487, "alpha": 62.72, "beta": 60.27, "gamma": 62.75}, "sites": [["Cs", "2i", 0.3681, 0.8485, 0.3719], ["Tl", "1a", 0, 0, 0], ["V", "1c", 0, 0.5, 0], ["V", "1e", 0.5, 0.5, 0], ["V", "1g", 0, 0.5, 0.5], ["F", "2i", 0.0548, 0.2082, 0.5704], ["F", "2i", 0.103, 0.4431, 0.7301], ["F", "2i", 0.1158, 0.2127, 0.1252], ["F", "2i", 0.2804, 0.5551, 0.898], ["F", "2i", 0.297, 0.4763, 0.307], ["F", "2i", 0.4299, 0.7916, 0.9456]], "relaxed_in": "r²SCAN+U (U = 1 eV on V)", "starting_structure": "a calculated one from the Alexandria database"}, "values": {"electron_mass_mₑ": 35, "electron_masses_by_direction_mₑ": {"at 8° from [1−10]": 16, "at 8° from [11−1]": "over 50", "at 8° from c": "over 50"}, "electron_density_of_states_mass_mₑ": 11, "effective_density_of_conduction_states_at_300_K_per_cm3": 8.9e+20, "conduction_bottom_at": "zone-boundary point k = (0.5, 0, 0.5)", "distance_to_the_next_conduction_band_of_its_spin_eV": 0.0, "distance_to_the_conduction_bottom_of_the_other_spin_eV": 1.26, "hole_mass_mₑ": 20, "hole_masses_by_direction_mₑ": {"at 8° from b": 11, "at 25° from [1−10]": 20, "at 9° from the normal to the ab plane": "over 50"}, "hole_density_of_states_mass_mₑ": 7.6, "effective_density_of_valence_states_at_300_K_per_cm3": 5.3e+20, "valence_top_at": "zone-boundary point k = (0.5, 0, 0)", "distance_to_the_next_valence_band_of_its_spin_eV": 0.0, "distance_to_the_valence_top_of_the_other_spin_eV": 1.72}, "ground_state": {"method": "r²SCAN+U", "program": "dft", "energy_above_hull_meV_per_atom": 0, "magnetic_order": "ferromagnetic", "kind_of_order_is_decided_in_this_method": false}, "notes_on_the_results": {"notes": ["Electrons, whose edge lies at the zone-boundary point k = (0.5, 0, 0.5): 16.5 mₑ at 8° from [1−10], 64 at 8° from [11−1] and 110 at 8° from c, with a harmonic mean of 35.2. Their density-of-states mass, that of one band with both spins which would hold as many carriers as all their valleys do, is 10.8 mₑ. At the edge's own wavevector, the next band of its spin lies 0.12 eV higher. Among the states within 0.1 eV of the edge, that vertical distance falls to zero. The other spin's edge lies about 1.26 eV higher.", "Holes, whose edge lies at the zone-boundary point k = (0.5, 0, 0): 11.3 mₑ at 8° from b, 20.3 at 25° from [1−10] and 81 at 9° from the normal to the ab plane, with a harmonic mean of 19.9. Their density-of-states mass, that of one band with both spins which would hold as many carriers as all their valleys do, is 7.63 mₑ. At the edge's own wavevector, the next band of its spin lies 0.11 eV lower. Among the states within 0.1 eV of the edge, that vertical distance falls to zero. The other spin's edge lies about 1.72 eV lower.", "HSE06 puts the conduction bottom at zone-boundary point k = (0, 0.5, 0), so the electrons' masses may differ from these.", "The gap of these bands, 1.65 eV, is well under HSE06's, 3.24, but HSE06 can overstate the gaps of such compounds, so either may be the nearer.", "The remaining notes are on the crystal's structure and ground state.", "The crystal's relaxation began in space group R-3m with 18 atoms in the primitive cell, and didn't keep that symmetry.", "The magnetic order is undecided, since an order that lay near or below parallel spins in rougher runs has no final run on this structure."], "on_the_method": {"known_error": "We have no test on magnets or on bands as narrow as its electrons' and holes', whose masses depend strongly on the functional and the U, and whose real carriers often hop as small polarons."}}, "run_times": {"this_property": ["r²SCAN+U single point with band energies, 4 runs (18 atoms, 5×5×5 k-mesh, spin-polarised): from 19 s (bands at 91 k-points) to 55 s (bands at 106 k-points) on 16 vCPUs, summing to 2.2 min.", "BoltzTraP2, band interpolation and Boltzmann transport (18 atoms, 8 bands, 161 irreducible k-points): 5 s on 4 vCPUs (AMD EPYC).", "Together these used 36 vCPU-minutes."]}}